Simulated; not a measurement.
{"formula": "Cs3Rh2H9", "space_group": "P6_3/mmc", "property": "refractive index and optical absorption", "method": {"name": "r²SCAN by independent particles, moved to HSE06's gap, without excitons, local fields, phonons or spin–orbit coupling", "program": "dft", "known_error": "In our tests on 54 crystals with direct gaps over 1.2 eV, it missed the refractive index measured below the gap by 3% on average, while Abbe numbers were about a quarter too high, and absorption near the edge was often only half the measured."}, "notes": ["If this gap lies between the filled and the empty d levels of Rh, excitations within that shell can absorb light far below it.", "The onsets share the error of HSE06's gap. In our tests on 13 compounds of Ru, Rh or Os without moments, to which it gave under 2.3 eV, HSE06's gap was always wider than the measured one, by 0.35 eV on average.", "The remaining notes are on the crystal's structure and ground state.", "The gap in r²SCAN is typically 20 to 30% too narrow, by our tests."], "structure": {"cell": {"a": 6.286, "c": 15.351}, "sites": [["Cs", "2b", 0, 0, 0.25], ["Cs", "4f", "1/3", "2/3", 0.0896], ["Rh", "4f", "1/3", "2/3", 0.6678], ["H", "6h", 0.5429, 0.0858, 0.25], ["H", "12k", 0.2226, 0.4452, 0.6003]], "relaxed_in": "r²SCAN", "starting_structure": "a calculated one from the Alexandria database"}, "values": {"refractive_index_at_long_wavelengths": 1.8, "electronic_permittivity": 3.24, "refractive_index_at_589_nm": 1.85, "refractive_index_at_589_nm_by_polarisation": {"across c": 1.78, "along c": 1.97}, "birefringence_at_long_wavelengths": 0.161, "birefringence_at_589_nm": 0.191, "abbe_number": 21, "onset_of_direct_absorption_at_1_per_μm_eV": 3.69, "onset_above_band_gap_eV": 0.08, "onset_of_direct_absorption_at_10_per_μm_eV": 4.2, "direct_absorption_at_589_nm_per_μm": 0, "efficiency_of_an_ideal_solar_cell_0.5_μm_thick_by_direct_absorption_percent": 0.6}, "ground_state": {"method": "r²SCAN", "program": "dft", "energy_above_hull_meV_per_atom": 0, "magnetic_order": "none"}, "notes_on_the_results": {"notes": ["Every transition is moved up by 1.14 eV, which makes the least direct gap 3.67 eV, as in HSE06. The band gap in HSE06 is 3.61 eV, and without phonons nothing is absorbed between the two.", "The transition across r²SCAN's least direct gap, at M, is weak: its Kane energy 2|p|²/m is 0.01 eV, as a mean over polarisations (0.02 across c and 0.00 along c). That is summed over the 2 transitions within about 0.03 eV of the lowest. The first transition at that point whose mean Kane energy is 1 eV or more lies 1.38 eV higher.", "The polarisations' onsets lie close together: their spread, from where one reaches 1 per μm to where all do, is 0.06 eV.", "Up to 11 eV, the mean ε₂, smoothed by 0.1 eV, has peaks of 0.70 at 4.2 eV, 5.6 at 5.4 eV, 5.0 at 7.3 eV and 2.2 at 9.8 eV.", "The mean indices, the absorption, its onsets and the efficiency are from n and k averaged over the three principal polarisations, whose permittivities are the eigenvalues of the complex tensor. The electronic permittivity is the mean of those eigenvalues in the static limit, and so needn't be the mean index squared."]}, "run_times": {"this_property": ["HSE06 single point with band energies (28 atoms, 32 k-points, bands at 2 k-points): 37 s on 16 vCPUs (Intel Xeon).", "r²SCAN single point with independent-particle optics (28 atoms, 50 k-points, 193 bands, k·p interpolation between the k-points): 96 s on 4 vCPUs (Intel Xeon).", "r²SCAN single point with independent-particle optics (28 atoms, 50 k-points, 1 k-point for the optics, 69 empty bands): 17 s on 4 vCPUs (AMD EPYC).", "Together these used 17 vCPU-minutes."]}}